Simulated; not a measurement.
{"formula": "Ni4Cu2Al", "space_group": "P2_1/m", "property": "Bader charges", "method": {"name": "r²SCAN, with Bader's analysis of the density", "program": "our DFT code", "known_error": "In our tests on over 100 crystals, our DFT code's and VASP's mean charges of an element differed by 0.01 e in the median, and by about 0.3 e at most, in perchlorates, where our DFT code's match a calculation with all the electrons."}, "notes": ["Sites are numbered by element in the order of the structure's list, and are given only where an element's atoms differ by 0.05 e or more.", "A Bader charge is not an oxidation state: in a salt it's usually smaller, and in an alloy it also counts how the atoms share the space.", "Our own script averages the atoms' charges, and gives any maximum of the density on a bond between two like atoms of a non-metal or metalloid to those atoms.", "Electrons between the atoms, as in an electride, count as an atom's unless the density has a maximum there."], "caution": "The crystal's structure or ground state is in some doubt; see the notes after the results.", "structure": {"cell": {"a": 5.488, "b": 3.565, "c": 7.947, "beta": 96.59}, "sites": [["Ni", "2e", 0.0033, 0.25, 0.2537], ["Ni", "2e", 0.2769, 0.25, 0.6775], ["Ni", "2e", 0.5752, 0.25, 0.1103], ["Ni", "2e", 0.8627, 0.25, 0.5348], ["Cu", "2e", 0.1441, 0.25, 0.9608], ["Cu", "2e", 0.4327, 0.25, 0.3972], ["Al", "2e", 0.705, 0.25, 0.8188]], "relaxed_in": "r²SCAN", "starting_structure": "a calculated one from the Alexandria database"}, "values": {"mean_charges_e": {"Ni": -0.36, "Cu": -0.26, "Al": 1.96}, "charges_of_unlike_sites_e": {"Ni1": -0.4, "Ni2": -0.22, "Ni3": -0.61, "Ni4": -0.2, "Cu1": -0.31, "Cu2": -0.21}, "mean_basin_volumes_Å3": {"Ni": 12.0, "Cu": 11.8, "Al": 5.4}}, "ground_state": {"method": "r²SCAN", "program": "our DFT code", "energy_above_hull_meV_per_atom": 75, "magnetic_order": "antiferromagnetic", "kind_of_order_is_decided_in_this_method": false}, "notes_on_the_results": {"notes": ["The remaining notes are on the crystal's structure and ground state.", "The magnetic order is undecided, since the lowest states are too close to rank with confidence. DFT often gives a metal weak moments that the real one lacks, so this one's may not be real."]}, "run_times": {"this_property": ["Our DFT code, r²SCAN single point with Bader charges (28 atoms, 280 k-points, spin-polarised): 10 min on 16 vCPUs (Intel Xeon)."]}}